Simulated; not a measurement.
{"formula": "Co2VSi", "space_group": "Fm-3m", "property": "phonon-limited electrical resistivity", "method": {"name": "Harmonic phonons and their coupling to each spin's electrons by linear response in PBEsol, without spin–orbit coupling, and then the Boltzmann equation with the spins held in the ground state's order, whose result our own script scales to the converged plasma energies", "program": "dft", "known_error": "It leaves out magnons and disorder of the spins, and in our tests it gave 0.24 to 0.79 times the measured resistivities of seven magnets that are ordered at 300 K, and Fe's current a polarisation of 21%, against 77% measured in a film (arXiv:2412.20531)."}, "notes": ["The mesh of phonons stands for a supercell 12 Å wide.", "The current is shared between the spins by Ziman's formula, as if only phonons scattered, and no collision flipped a spin.", "Magnons and disorder of the spins are left out. They add to the resistivity and mix the two spins' currents, the more so the nearer the ordering temperature is, which isn't calculated here.", "A magnet's phonons are interpolated plainly, with no correction from the mesh for the Fermi surface, which can put λ a fifth or more off.", "These numbers are for spins that are held in order, which can itself make directions differ. If the real crystal orders only below 300 K, or not at all, then at 300 K its current isn't polarised, and any disordered moments may scatter more than the phonons do.", "It's in PBEsol since the DFT code's linear response in r²SCAN doesn't take magnets.", "The remaining notes are on the crystal's structure and ground state.", "r²SCAN can give a metal moments that are too large, or that the real one lacks, and can choose the wrong order."], "caution": "Some of these results are doubtful; see the notes after them.", "structure": {"cell": {"a": 5.63}, "sites": [["Co", "8c", 0.25, 0.25, 0.25], ["V", "4a", 0, 0, 0], ["Si", "4b", 0.5, 0.5, 0.5]], "relaxed_in": "r²SCAN", "starting_structure": "a calculated one from the Materials Project"}, "values": {"resistivity_300K_microohm_cm": 65, "current_weighted_mean_free_path_300K_nm": 1.9, "currents_spin_polarisation_towards_the_majority_percent": 69, "carriers_by_spin": {"majority": {"plasma_energy_eV": 3.5, "states_at_fermi_level_per_eV_per_atom": 0.72, "electron_phonon_coupling_lambda": 0.88, "transport_electron_phonon_coupling": 0.88}, "minority": {"plasma_energy_eV": 1.4, "states_at_fermi_level_per_eV_per_atom": 0.56, "electron_phonon_coupling_lambda": 0.55, "transport_electron_phonon_coupling": 0.74}}}, "ground_state": {"method": "r²SCAN", "program": "dft", "energy_above_hull_meV_per_atom": 0, "magnetic_order": "ferromagnetic"}, "notes_on_the_results": {"notes": ["The values aren't for the structure given, but for the one to which it relaxes again in PBEsol, where its volume is 1.5% smaller. The moments within its atoms' spheres are 16% below the ground state's, and its net moment is 2.66 μB per formula unit, against the ground state's 3.00.", "The mean free path is so short that a real crystal's resistivity would begin to saturate.", "Any mean free path isn't scaled to the converged plasma energies, and its convergence wasn't checked. With an eighth of the points on the mesh for the Fermi surface, the resistivity differs by 2%. For any spin that carries much of the current, the full mesh's density of states is within 3% of the converged one. The phonons' own mesh wasn't refined. The phonons were calculated directly at none of the wavevectors that would double the primitive cell, so an instability there could be missed."]}, "run_times": {"this_property": ["PBEsol single point (4 atoms, 6×6×6 k-mesh, spin-polarised): 6 s on 4 vCPUs (AMD EPYC).", "PBEsol relaxation, 2 runs (4 atoms, spin-polarised): 7 s (1,024 k-points, 5 steps) and 11 s (17×17×17 k-mesh, 2 steps) on 4 vCPUs (AMD EPYC).", "PBEsol DFPT electron–phonon coupling with its ground state and Boltzmann resistivity (4 atoms, 9×9×9 k-mesh, 3×3×3 q-mesh, 24×24×24 fine k- and q-mesh, spin-polarised): 11 min on 16 vCPUs (Intel Xeon).", "Together these used 3.0 vCPU-hours."]}}